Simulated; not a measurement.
{"formula": "Sr2Mg2Zn3", "space_group": "C2/m", "property": "optical response and colour of a metal", "method": {"name": "r²SCAN", "program": "dft", "known_error": "In our tests on 21 metals, its reflectance near 633 nm missed the measured one by 4 percentage points in the median, but by 19 to 28 in copper, TiN and AuAl₂, and in an earlier test by 38 in VN."}, "notes": ["The spectrum is that of independent particles, without local fields or spin–orbit coupling. The free electrons' damping isn't calculated, but taken as 0.1 eV. The transitions between bands are smeared by 0.1 eV, and their lifetimes, which would smooth peaks and dips, are left out.", "A reflectance is a flat surface's at normal incidence, and the colour is that of its mirror reflection in daylight. They and ε are means over polarisations. The film is free-standing and has that mean ε, and the sunlight is AM1.5G. The sphere is far smaller than the wavelength, and a value for a range is a mean over photon energy.", "The lowest plasmon is taken as the first energy at which ε₁ rises through zero with an ε₂ under 2, or under 5 if that zero is sharp. The strongest peak of energy loss can lie far higher. Over 8 eV ε₁ often grazes zero, so the plasmon can be many eV wide, and another zero could have counted. Its energy hasn't been tested against measurement."], "values": {"unscreened_plasma_energy_of_free_electrons_eV": 4.13, "least_unscreened_plasma_energy_over_polarisations_eV": 3.42, "polarisation_of_plasmon_and_onset": "in the direction in which the crystal conducts best", "lowest_plasmon_eV": 9.75, "interband_onset_eV": null, "reflectance_percent": {"450 nm": 66, "550 nm": 71, "633 nm": 74, "650 nm": 74}, "permittivity_at_633_nm": {"ε1": -16, "ε2": 15}, "interband_ε2": {"0.5 eV": 65, "0.75 eV": 53, "1 eV": 43, "1.25 eV": 33, "1.5 eV": 27, "2 eV": 13, "3 eV": 6.0, "5 eV": 2.7}, "plasmonic_quality_−ε1/ε2_at_633_nm": 1.1, "colour_CIELAB": {"L*": 88, "a*": 1, "b*": 4, "C*": 4}, "sunlight_absorbed_by_an_opaque_piece_percent": 29, "daylight_through_a_10_nm_film_percent": 31, "width_of_hyperbolic_range_eV": 0.0, "absorption_of_a_small_sphere_in_water_um2_per_um3": {"400 to 700 nm": 21, "700 to 1350 nm": 3.8}, "mean_interband_ε2_from_800_to_2500_nm": 43}, "structure": {"cell": {"a": 9.348, "b": 5.266, "c": 8.424, "beta": 121.47}, "sites": [["Sr", "4i", 0.2562, 0, 0.8396], ["Mg", "4i", 0.1791, 0, 0.377], ["Zn", "2a", 0, 0, 0], ["Zn", "4i", 0.4883, 0, 0.3383]], "relaxed_in": "r²SCAN", "starting_structure": "a calculated one from the Alexandria database"}, "ground_state": {"method": "r²SCAN", "program": "dft", "energy_above_hull_meV_per_atom": 86, "magnetic_order": "none"}, "notes_on_the_results": {"notes": ["The free electrons' plasma energy is 4.13 eV (4.8 nearly perpendicular to the ab plane, 4.0 at 8° from a and 3.4 along b). The plasmon is given for light polarised in the direction in which the crystal conducts best. With the transitions between bands, the lowest plasmon lies at 9.75 eV, where that polarisation's ε₁ rises through zero and ε₂, with the free electrons' part, is 0.52.", "For light polarised in the direction in which the crystal conducts best, the ε₂ of the transitions between bands is already over 1 at 0.3 eV, the lowest energy that is looked at, so no onset is given. A clear window, in which it stays under 1 just above the plasmon, is looked for only where the plasmon lies under 5 eV.", "At 633 nm, depending on the polarisation, the reflectance runs from 70 to 78%, a contrast of 8 points.", "The absorption of a small sphere of it in water has no strong, clear peak between 0.5 and 5 eV, but rises to 198 μm² per μm³ by 5 eV. The sphere's plasmon needs ε₁ near −3.5 and a small ε₂."]}, "run_times": {"this_property": ["r²SCAN single point with independent-particle optics (7 atoms, 320 k-points, 99 bands, k·p interpolation between the k-points): 2.5 min on 4 vCPUs (AMD EPYC)."]}}